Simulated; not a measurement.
{"formula": "Ba2BiScO5", "space_group": "Cmc2_1", "property": "Seebeck coefficient against doping and temperature", "of": {"carriers": "electrons"}, "method": {"name": "Boltzmann equation at a constant relaxation time, on r²SCAN's bands with spin–orbit coupling", "program": "The DFT code and BoltzTraP2 26.3.1", "known_error": "In our only tests with gaps over 1 eV in r²SCAN, on three oxides and TiCoSb, whose gaps reach 2.2 eV, it fell short of all 14 measured coefficients, typically by a third. Our checks add no k-points between the lines that a note describes, so a value can occasionally be off by several times what they show, above all where many bands cross near an edge, as in a supercell."}, "notes": ["Each mass is that of one parabolic band with as many electrons and the same conductivity or Seebeck coefficient.", "While one sign of carrier conducts, the coefficient depends on how the relaxation time changes with energy, and not on its length. The second set of values has scattering in proportion to the density of states, which in doped crystals missed measurements by more, nearly always falling short, and sometimes had the wrong sign.", "The highest power factor is sought among the dopings of 10¹⁷ to 10²¹ per cm³ that give the coefficient the carriers' own sign, and leave the Fermi level within 0.5 eV of the gap.", "Doping only moves the Fermi level in the static crystal's bands, which is crude at 10²¹ per cm³. Phonon drag and polarons are left out, and whether the crystal can be so doped or so heated isn't calculated.", "The remaining notes are on the crystal's structure and ground state.", "With spin–orbit coupling a gap in r²SCAN is usually too narrow, so it needn't be nearer the real one than the gap without."], "caution": "Some of these results are doubtful; see the notes after them.", "structure": {"cell": {"a": 3.636, "b": 15.029, "c": 11.19}, "sites": [["Ba", "4a", 0, 0.1057, 0], ["Ba", "4a", 0, 0.1351, 0.3874], ["Bi", "4a", 0, 0.2118, 0.6801], ["Sc", "4a", 0, 0.4712, 0.2291], ["O", "4a", 0, 0.0655, 0.6557], ["O", "4a", 0, 0.286, 0.0397], ["O", "4a", 0, 0.3293, 0.3048], ["O", "4a", 0, 0.3995, 0.6796], ["O", "4a", 0, 0.4932, 0.8986]], "relaxed_in": "r²SCAN", "starting_structure": "a calculated one from the Alexandria database"}, "values": {"net_doping_per_cm3": [1e+18, 1e+19, 1e+20, 1e+21], "seebeck_coefficient_microvolt_per_K": {"300 K": [-602, -404, -211, -62], "600 K": [-680, -481, -285, -99], "900 K": [-715, -517, -319, -122]}, "seebeck_coefficient_with_scattering_by_density_of_states_microvolt_per_K": {"300 K": [-567, -369, -175, -62], "600 K": [-655, -457, -263, -113], "900 K": [-711, -513, -318, -141]}, "seebeck_coefficient_by_axis_microvolt_per_K": {"a": {"300 K": [-604, -406, -214, -67], "600 K": [-685, -487, -291, -104], "900 K": [-721, -522, -324, -126]}, "b": {"300 K": [-576, -377, -179, 21], "600 K": [-618, -420, -219, -5], "900 K": [-641, -442, -242, -27]}, "c": {"300 K": [null, null, null, null], "600 K": [null, null, null, null], "900 K": [null, null, null, null]}}, "conductivity_over_relaxation_time_1e18_per_ohm_m_s": {"300 K": [0.024, 0.24, 2.4, 21], "600 K": [0.023, 0.23, 2.2, 21], "900 K": [0.021, 0.21, 2.1, 20]}, "conductivity_over_relaxation_time_by_axis_1e18_per_ohm_m_s": {"a": {"300 K": [0.062, 0.62, 6.2, 59], "600 K": [0.06, 0.6, 6.0, 58], "900 K": [0.058, 0.58, 5.8, 56]}, "b": {"300 K": [0.0066, 0.065, 0.62, 2.1], "600 K": [0.0043, 0.043, 0.4, 1.8], "900 K": [0.0029, 0.029, 0.28, 1.4]}, "c": {"300 K": [null, null, null, null], "600 K": [null, null, null, null], "900 K": [null, null, null, null]}}, "fermi_level_above_the_conduction_band_bottom_eV": {"300 K": [-0.12, -0.06, 0.01, 0.14], "600 K": [-0.29, -0.17, -0.05, 0.13], "900 K": [-0.48, -0.3, -0.12, 0.12]}, "conductivity_mass_in_electron_masses": {"300 K": [1.2, 1.2, 1.2, 1.3], "600 K": [1.2, 1.2, 1.3, 1.4], "900 K": [1.3, 1.3, 1.3, 1.4]}, "seebeck_mass_in_electron_masses": {"300 K": [2.3, 2.3, 2.3, 2.1], "600 K": [2.1, 2.1, 2.1, 1.8], "900 K": [1.9, 1.9, 1.8, 1.5]}, "highest_power_factor_over_relaxation_time_1e10_W_per_m_K2_s": {"300 K": 12, "600 K": 25, "900 K": 34}, "doping_at_that_power_factor_per_cm3": {"300 K": 3e+20, "600 K": 4e+20, "900 K": 5e+20}, "seebeck_coefficient_at_that_power_factor_microvolt_per_K": {"300 K": -139, "600 K": -165, "900 K": -178}, "gap_of_these_bands_eV": 2.15}, "ground_state": {"method": "r²SCAN", "program": "dft", "energy_above_hull_meV_per_atom": 99, "magnetic_order": "none"}, "notes_on_the_results": {"notes": ["The bands have a gap of 2.15 eV, against a gap of 2.41 eV without spin–orbit coupling.", "Within 0.3 eV of their bottom, the conduction bands have minima at Γ (one valley) and at the zone-boundary point k = (0, 0, 0.5) (one valley, in one spin–orbit branch, 0.04 eV higher). Here k is in the reciprocal axes of the conventional cell. Valleys with a barrier of under 15 meV between them count as one. Where the coupling parts the spins, a valley that is named for a point may lie beside it. Where two bands cross, the interpolation can make the crossing look like a valley.", "The sums count the calculated bands' states within 1.2 eV of the band edges, with BoltzTraP2's limit on the Fermi function's argument (fd._FD_XMAX) set to 60. For the second set, our script finds the mean squared velocity at each energy in bins of 0.005 meV, on up to eight randomly shifted k-meshes.", "BoltzTraP2 interpolated the bands from 310 k-points that symmetry leaves distinct, and misses further points near the edges by about 2 meV. The crystal's lattice planes lie up to 11.2 Å apart, so each k-point near a band edge was put on a line of 12 across the zone, at right angles to those planes. As a check, the sums were repeated with lines of half as many, and with a Fourier series that is smoother from one line to the next, each time with other random shifts. That changes the given tables of Seebeck coefficients and conductivities by 2% or less, with a coefficient's size taken as at least 86 μV/K and at most 500. Any that it changes by over 5%, or doesn't give, is null, as is an axis's coefficient wherever its conductivity is. So is any mass or power factor that rests on one, or itself changes by over 10%, or whose best doping isn't settled.", "The values without an axis are for grains of all orientations side by side. It can conduct under 5% as well along b and along c as it does at best, so the coefficient there is of little use.", "The remaining notes are on the crystal's structure and ground state.", "Without spin–orbit coupling, a wide gap in r²SCAN of an oxide of Bi is typically within about 10% of the measured edge of absorption."]}, "run_times": {"this_property": ["r²SCAN+SOC single point with band energies, 3 runs (18 atoms, 40 k-points): from 39 s (bands at 34 k-points) to 1.9 min (bands at 115 k-points) on 16 vCPUs (Intel Xeon), summing to 3.8 min.", "r²SCAN+SOC single point with band energies (18 atoms, 40 k-points, bands at 183 k-points): 12 min on 16 vCPUs (Intel Xeon).", "BoltzTraP2, band interpolation and Boltzmann transport, 3 runs (18 atoms, 20 bands): from 24 s (196 irreducible k-points) to 28 s (310 irreducible k-points) on 4 vCPUs (AMD EPYC), summing to 79 s.", "BoltzTraP2, band interpolation and search for valleys (18 atoms, 20 bands, 133 irreducible k-points): 4 s on 4 vCPUs (Intel Xeon).", "Together these used 4.4 vCPU-hours."]}}